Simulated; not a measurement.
{"formula": "TiMnIrGe", "space_group": "F-43m", "property": "effective masses", "method": {"name": "r²SCAN without spin–orbit coupling or phonons, as the bare bands' conductivity masses, averaged over each edge's carriers at 300 K", "program": "The DFT code and BoltzTraP2 26.3.1", "known_error": "We have no test on the edges of a gap that may lie between d levels, whose masses depend strongly on the functional."}, "notes": ["The distance to the next band is the least at one k-point, among the states within 0.1 eV of the edge.", "Spin–orbit coupling on its heavy atoms can change the masses markedly.", "The remaining notes are on the crystal's structure and ground state.", "In an intermetallic compound, boride, carbide or silicide of a transition metal, the gap in r²SCAN can be too wide as well as too narrow."], "caution": "Some of these results are doubtful; see the notes after them.", "values": {"electron_mass_mₑ": 0.59, "electron_density_of_states_mass_mₑ": 1.2, "effective_density_of_conduction_states_at_300_K_per_cm3": 3.5e+19, "conduction_bottom_at": "X", "distance_to_the_next_conduction_band_eV": 0.29, "hole_mass_mₑ": 0.43, "hole_density_of_states_mass_mₑ": 0.84, "effective_density_of_valence_states_at_300_K_per_cm3": 1.9e+19, "valence_top_at": "Γ", "distance_to_the_next_valence_band_eV": 0.0}, "structure": {"cell": {"a": 5.969}, "sites": [["Ti", "4a", 0, 0, 0], ["Mn", "4c", 0.25, 0.25, 0.25], ["Ir", "4d", 0.75, 0.75, 0.75], ["Ge", "4b", 0.5, 0.5, 0.5]], "relaxed_in": "r²SCAN", "starting_structure": "a calculated one from the Open Quantum Materials Database"}, "ground_state": {"method": "r²SCAN", "program": "dft", "energy_above_hull_meV_per_atom": 134, "magnetic_order": "none"}, "notes_on_the_results": {"notes": ["Three bands meet at the valence top.", "The gap of these bands, 0.47 eV, is well under HSE06's with spin–orbit coupling, 1.23, but HSE06 can overstate the gaps of such compounds, so either may be the nearer."]}, "run_times": {"this_property": ["r²SCAN single point with band energies, 6 runs (4 atoms, 432 k-points): from 6 s (bands at 45 k-points) to 16 s (bands at 320 k-points) on 4 vCPUs (AMD EPYC), summing to 55 s.", "BoltzTraP2, band interpolation and Boltzmann transport (4 atoms, 6 bands, 260 irreducible k-points): 27 s on 4 vCPUs (Intel Xeon).", "Together these used 5.5 vCPU-minutes."]}}